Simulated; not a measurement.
{"formula": "La3Au2Zn3", "space_group": "Cmcm", "property": "Mössbauer parameters", "of": {"nucleus": "197Au"}, "method": {"name": "r²SCAN", "program": "dft", "known_error": "Those of linear gold(I) were 11 to 38% too small, and those of square-planar gold(III) up to 1.9 mm/s off, most of all where the measured one is near zero."}, "notes": ["Spin–orbit coupling is left out, which can move the gradients at and beside Au. In our tests it moved some heavy elements' by next to nothing, and Bi's in Bi₂Se₃ by over half.", "The line was fitted to shifts from −1.47 to +2.45 mm/s, so one outside that range may be further off."], "structure": {"cell": {"a": 4.61, "b": 10.76, "c": 15.772}, "sites": [["La", "4c", 0, 0.119, 0.25], ["La", "8f", 0, 0.3887, 0.0975], ["Au", "8f", 0, 0.3161, 0.6083], ["Zn", "4c", 0, 0.8283, 0.25], ["Zn", "8f", 0, 0.0988, 0.0453]], "relaxed_in": "r²SCAN", "starting_structure": "a calculated one from the Alexandria database"}, "values": {"sites": {"Au": {"isomer_shift_mm_per_s": null, "quadrupole_splitting_mm_per_s": 3.64, "Vzz_1e21_V_per_m2": 33.1, "asymmetry": 0.48, "Vzz_axis": "at 84° to its shortest bond (to Zn)"}}}, "ground_state": {"method": "r²SCAN", "program": "dft", "energy_above_hull_meV_per_atom": 38, "magnetic_order": "none"}, "notes_on_the_results": {"notes": ["The parameters are for atoms at rest. Velocities are for the γ ray of 77.3 keV. The splitting has the sign of eQVzz, for the ground level's tabulated quadrupole moment Q of +547 mb (Stone, IAEA, INDC(NDS)-0833, 2021).", "At Au the isomer shift comes out as +5.76 mm/s.", "By Löwdin's projections in the DFT code, Au's d orbitals hold 9.62 electrons, and dxy + dx²−y² − (dxz + dyz)/2 − dz² is 0.00, with z along the axis of Vzz. These counts move charge from anions to cations, so they compare only between sites with like neighbours, and to about 0.03 electron. A positive imbalance makes Vzz more positive, but uneven p orbitals, which aren't counted, often outweigh it.", "The isomer shift is against a source in Pt, from the density at the nucleus by a straight line that is fitted to the measured shifts of 12 sites. It misses those by nearly a fifth of their range, so the shift isn't given as a value."]}, "run_times": {"this_property": ["r²SCAN single point with electric field gradients (16 atoms, 480 k-points): 2.1 min on 4 vCPUs (Intel Xeon).", "r²SCAN single point with electric field gradients on a coarser k-mesh as a check (16 atoms, 288 k-points): 2.3 min on 4 vCPUs (Intel Xeon).", "r²SCAN single point (16 atoms, 288 k-points): 22 s on 16 vCPUs (AMD EPYC).", "Together these used 24 vCPU-minutes."]}}